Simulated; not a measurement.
{"formula": "MgRu2Ga2", "space_group": "P4/mbm", "property": "surface energy and work function", "of": {"face": "(1 0 0)", "terminations": ["Mg, with Ga at 0.93 Å beneath it as cut", "Ga, with Ru at 0.18 Å beneath it as cut"]}, "method": {"name": "r²SCAN on a slab", "program": "dft", "known_error": "In our r²SCAN tests, work functions were 0.2 eV too low on average and up to 0.7 (37 faces of 16 crystals), and five elements' mean surface energies within 21% of measurement; compounds' are untested."}, "notes": ["The surface stress is rough: in our test on one face of a metal, it went from 0.8 to 1.9 N/m with the mesh and the thickness.", "The slab's two sides differ, so its energy and stress are their means, and any pair of numbers is in the order of the terminations.", "The slab is bare and stoichiometric. A learned potential (PET-OMat) chose its cut and starting positions, from which r²SCAN relaxed it, with its middle held. A reconstruction may have been missed, and no other thickness was tried."], "values": {"mean_surface_energy_J_per_m2": 1.6, "work_function_eV": [3.42, 4.5], "mean_tensile_surface_stress_averaged_over_directions_N_per_m": 2.1, "outer_atoms_move_out_from_slab_middle_A": [{"Mg": -0.12}, {"Ga": 0.03}]}, "structure": {"cell": {"a": 6.911, "c": 3.076}, "sites": [["Mg", "2a", 0, 0, 0], ["Ru", "4h", 0.1606, 0.6606, 0.5], ["Ga", "4g", 0.3653, 0.8653, 0]], "relaxed_in": "r²SCAN", "starting_structure": "a calculated one from the Open Quantum Materials Database", "slab": {"atoms": 20, "thickness_A": 13.8, "surface_cell": {"a": 3.08, "b": 6.91, "gamma": 90.0}}}, "ground_state": {"method": "r²SCAN", "program": "dft", "energy_above_hull_meV_per_atom": 0, "magnetic_order": "none"}, "notes_on_the_results": {"notes": ["The cut breaks 18.8 Mg–Ru (3.02 Å), 18.8 Ru–Ga (2.56 Å), 9.4 Mg–Ga (2.69 Å), 4.7 Ga–Ga (2.63 Å) and 4.7 Ru–Ru (3.14 Å) bonds per nm², for the two new faces together.", "Another cut of this face gives 1.49 J/m²."]}, "run_times": {"this_property": ["The learned potential PET-OMat, first guess at the structure, which DFT may not use (10 atoms): 8 s on 4 vCPUs (AMD EPYC).", "The learned potential PET-OMat, screening and relaxations of candidate slabs, 3 runs (at most 112 atoms): from 98 s (1 face) to 5.6 min (9 faces) on 16 vCPUs (AMD EPYC), summing to 9.6 min.", "r²SCAN relaxation in a fixed cell, 6 runs (cell with vacuum): from 34 s (30 atoms, 48 k-points, 5 steps) to 4.1 min (80 atoms, 24 k-points, 4 steps) on 16 vCPUs, summing to 11 min.", "r²SCAN single point, 11 runs: from 9 s (10 atoms, 1,440 k-points) to 3.2 min (80 atoms, 36 k-points, cell with vacuum) on 16 vCPUs, summing to 11 min.", "Together these used 8.4 vCPU-hours.", "These runs were for 6 cuts of its faces together."]}}